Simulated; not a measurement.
{"formula": "SrMn2(PO4)2", "space_group": "P-1", "property": "surface energy and band edges", "of": {"face": "(0 1 0)", "termination": "O, with O at 0.22 Å, Mn at 0.47 Å, P at 0.94 Å and MnO3 at 1.46 Å beneath it as cut"}, "method": {"name": "r²SCAN+U (U = 1.7 eV on Mn) on a slab", "program": "dft"}, "notes": ["The cut isn't flat, but goes round some atoms.", "The cut breaks 12.5 Mn–O (2.10 to 2.30 Å) and 5.0 Sr–O (2.69 to 2.99 Å) bonds per nm², for the two new faces together.", "With a U, the d or f electrons at a face may have several states, and no other was sought.", "The slab is bare and stoichiometric. A learned potential (PET-OMat) chose its cut and starting positions, from which r²SCAN+U relaxed it, with its middle held.", "The remaining notes are on the crystal's structure and ground state.", "In our tests on oxides of divalent Mn or Ni, the gap in r²SCAN with a U was mostly too narrow, by up to 1.8 eV.", "r²SCAN+U can choose the wrong magnetic order, or give one to a crystal that really has none."], "caution": "Some of these results are doubtful; see the notes after them.", "structure": {"cell": {"a": 8.863, "b": 9.179, "c": 9.051, "alpha": 69.04, "beta": 89.92, "gamma": 89.34}, "sites": [["Sr", "2i", 0.2405, 0.198, 0.3172], ["Sr", "2i", 0.2637, 0.6141, 0.8951], ["Mn", "2i", 0.1042, 0.7423, 0.483], ["Mn", "2i", 0.216, 0.9006, 0.1138], ["Mn", "2i", 0.2635, 0.383, 0.6225], ["Mn", "2i", 0.424, 0.0083, 0.7459], ["P", "2i", 0.074, 0.5315, 0.2721], ["P", "2i", 0.0802, 0.9529, 0.7318], ["P", "2i", 0.4269, 0.2186, 0.9656], ["P", "2i", 0.4383, 0.7466, 0.5502], ["O", "2i", 0.0655, 0.8087, 0.6823], ["O", "2i", 0.0763, 0.9632, 0.2981], ["O", "2i", 0.0931, 0.3985, 0.4397], ["O", "2i", 0.0949, 0.4389, 0.7641], ["O", "2i", 0.1165, 0.8931, 0.9084], ["O", "2i", 0.1533, 0.4749, 0.1529], ["O", "2i", 0.1502, 0.6795, 0.2805], ["O", "2i", 0.2018, 0.0629, 0.6314], ["O", "2i", 0.3116, 0.6234, 0.5903], ["O", "2i", 0.3278, 0.1064, 0.0988], ["O", "2i", 0.3809, 0.2073, 0.8057], ["O", "2i", 0.3907, 0.8852, 0.402], ["O", "2i", 0.4151, 0.383, 0.9633], ["O", "2i", 0.4077, 0.8426, 0.9938], ["O", "2i", 0.4089, 0.3229, 0.469], ["O", "2i", 0.4532, 0.7999, 0.6936]], "relaxed_in": "r²SCAN+U (U = 1.7 eV on Mn)", "starting_structure": "a calculated one from the Materials Project", "slab": {"atoms": 104, "thickness_A": 17.1, "surface_cell": {"a": 8.86, "b": 9.05, "gamma": 90.1}}}, "values": {"surface_energy_J_per_m2": null, "ionisation_energy_eV": null, "electron_affinity_eV": null}, "ground_state": {"method": "r²SCAN+U", "program": "dft", "energy_above_hull_meV_per_atom": 0, "magnetic_order": "ferrimagnetic"}, "notes_on_the_results": {"notes": ["More than 3.5 Å below the face, neighbouring atoms move 0.7 Å against each other as the slab relaxes, so it may no longer be a piece of this crystal. So its figures are unreliable, and none is given as a value.", "The remaining notes are on the crystal's structure and ground state.", "Its opposed Mn moments are equal, as in an antiferromagnet, and it counts as ferrimagnetic only because no symmetry relates their sites."], "on_the_method": {"known_error": "None applies, since it gives no value."}}, "run_times": {"this_property": ["The learned potential PET-OMat, first guess at the structure, which DFT may not use (52 atoms): 17 s on 4 vCPUs (AMD EPYC).", "The learned potential PET-OMat, screening and relaxations of candidate slabs, 6 runs: from 7 s (at most 96 atoms) to 35 min (at most 200 atoms, 13 faces) on 16 vCPUs (AMD EPYC), summing to 43 min.", "r²SCAN+U relaxation in a fixed cell, 7 runs (4 k-points, spin-polarised, cell with vacuum): from 1.9 min (104 atoms, 7 steps) to 6.9 min (156 atoms, 10 steps) on 16 vCPUs (AMD EPYC), summing to 21 min.", "r²SCAN+U single point, 13 runs (spin-polarised): from 28 s (52 atoms, 3×3×3 k-mesh) to 11 min (156 atoms, 9 k-points, cell with vacuum) on 16 vCPUs (AMD EPYC), summing to 40 min.", "r²SCAN+U single point (156 atoms, 36 k-points, spin-polarised, cell with vacuum): 17 min on 32 vCPUs (AMD EPYC).", "r²SCAN+U single point with band energies, 5 runs (spin-polarised): from 16 s (52 atoms, 8 k-points, bands at 1 k-point) to 11 min (156 atoms, 9 k-points, bands at 14 k-points, cell with vacuum) on 16 vCPUs (AMD EPYC), summing to 28 min.", "HSE06 single point with band energies (52 atoms, 8 k-points, bands at 1 k-point, spin-polarised): 65 s on 32 vCPUs (AMD EPYC).", "HSE06 single point (104 atoms, 4 k-points, spin-polarised, cell with vacuum): 6.6 min on 16 vCPUs (AMD EPYC).", "Together these used 47 vCPU-hours.", "These runs were for 4 cuts of its faces together."]}}